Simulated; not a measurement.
{"formula": "La2Ir4InGa3", "space_group": "P-4m2", "property": "Mössbauer parameters", "of": {"nucleus": "193Ir"}, "method": {"name": "r²SCAN", "program": "dft", "known_error": "These runs use's own PAW data, which differ from the ground state's."}, "notes": ["Spin–orbit coupling is left out, which can move the gradients at and beside Ir and In. In our tests it moved some heavy elements' by next to nothing, and Bi's in Bi₂Se₃ by over half."], "structure": {"cell": {"a": 4.328, "c": 10.492}, "sites": [["La", "2g", 0, 0.5, 0.2331], ["Ir", "1a", 0, 0, 0], ["Ir", "1b", 0.5, 0.5, 0], ["Ir", "2g", 0, 0.5, 0.6436], ["In", "1c", 0.5, 0.5, 0.5], ["Ga", "1d", 0, 0, 0.5], ["Ga", "2g", 0, 0.5, 0.8811]], "relaxed_in": "r²SCAN", "starting_structure": "a calculated one from the Alexandria database"}, "values": {"sites": {"Ir1": {"isomer_shift_mm_per_s": -0.02, "quadrupole_splitting_mm_per_s": 4.52, "Vzz_1e21_V_per_m2": 29.3, "asymmetry": 0, "Vzz_axis": "along c"}, "Ir2": {"isomer_shift_mm_per_s": -0.02, "quadrupole_splitting_mm_per_s": 4.52, "Vzz_1e21_V_per_m2": 29.3, "asymmetry": 0, "Vzz_axis": "along c"}, "Ir3": {"isomer_shift_mm_per_s": 0.94, "quadrupole_splitting_mm_per_s": -2.56, "Vzz_1e21_V_per_m2": -16.6, "asymmetry": 0.11, "Vzz_axis": "along c (towards a neighbouring Ga)"}}, "mean_isomer_shift_mm_per_s": 0.46}, "ground_state": {"method": "r²SCAN", "program": "dft", "energy_above_hull_meV_per_atom": 25, "magnetic_order": "none"}, "notes_on_the_results": {"notes": ["The parameters are for atoms at rest. Velocities are for the γ ray of 73 keV. The splitting has the sign of eQVzz, for the ground level's tabulated quadrupole moment Q of +751 mb (Stone, IAEA, INDC(NDS)-0833, 2021). A site's number counts its element's sites in the structure's order.", "By Löwdin's projections in the DFT code, Ir1's d orbitals hold 8.10 electrons, and dxy + dx²−y² − (dxz + dyz)/2 − dz² is −0.18, with z along the axis of Vzz; Ir2's d orbitals hold 8.10 electrons, and dxy + dx²−y² − (dxz + dyz)/2 − dz² is −0.19, with z along the axis of Vzz; Ir3's d orbitals hold 8.22 electrons, and dxy + dx²−y² − (dxz + dyz)/2 − dz² is +0.04, with z along the axis of Vzz. These counts move charge from anions to cations, so they compare only between sites with like neighbours, and to about 0.03 electron. A positive imbalance makes Vzz more positive, but uneven p orbitals, which aren't counted, often outweigh it.", "The isomer shift is against Ir metal, from the density at the nucleus by a straight line that is fitted to the measured shifts of 7 sites. So few sites make the known error itself unsure, and five of them are complex ions, which we calculated in salts of our own choice."]}, "run_times": {"this_property": ["r²SCAN single point with electric field gradients (10 atoms, 1,960 k-points): 7.5 min on 4 vCPUs (Intel Xeon).", "r²SCAN single point with electric field gradients on a coarser k-mesh as a check (10 atoms, 968 k-points): 45 s on 4 vCPUs (Intel Xeon).", "r²SCAN single point (10 atoms, 432 k-points): 43 s on 4 vCPUs (AMD EPYC).", "Together these used 36 vCPU-minutes."]}}